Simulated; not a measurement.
{"step": "Ir(cod)(Cp)* → Ir(cod)* + (Cp)*", "abbreviations": {"cod": "1,5-cyclooctadiene, C8H12", "Cp": "cyclopentadienyl, C5H5"}, "face": "Ir(111)", "about": "Part of a network of reactions for the thermal atomic layer deposition of Ir on itself. The slab was cut from the crystal at rev-vdW-DF2's lattice (a = 3.859 Å), and is 11.1 Å thick, with its lowest 67% of atoms held. In rev-vdW-DF2's tests of this slab with Cl, CO and an adatom, a finer k-mesh than the energies' moved an energy of adsorption by up to 0.02 eV (1.0%), a wider cell (where the site was the same) by 0.05 eV (2.3%), and more held layers by 0.06 eV (2.9%), where the percentages are of those energies' mean size.", "method": "Plane-wave PAW DFT in our DFT code. rev-vdW-DF2 made the structures and vibrations, from starts that learned potentials proposed, and r²SCAN+rVV10, optB88-vdW and RPBE are single points on those structures. optB88-vdW is close kin to rev-vdW-DF2, so their agreement shows little, and RPBE has no dispersion, so it binds large fragments too weakly. A star marks what is adsorbed. Each fragment is alone in its cell on a clean face, where a film that grows is crowded and rough. Energies are electronic, with no zero-point energy unless they say so. The slab is Ir150, with its lowest 100 atoms held, in a cell of 1.61 nm² by 32.5 Å, with a dipole correction. Its k-mesh is 2×2 shifted for structures and 3×3 shifted for energies, which are extrapolated from a Gaussian smearing of 0.2 eV. Each energy had a search for lower electronic states. rev-vdW-DF2's also tested for a magnet, and the other methods have spin only where it found one. Wavenumbers are with the slab held still, so by the reduced mass the stretch of a bond to one of its atoms is too low, by up to about half where that atom is much the lighter. Reactants and products are each at their lowest found, and apart, from runs that aren't among those timed here. For a metal complex that any cycle doses, a whole silane, H2, O2, O3 and N2O, that is only among the forms in which it lands from the gas. Free molecules and solids were relaxed in rev-vdW-DF2 too, in cells and meshes of their own, and each method has one cutoff for them and the slab. Atoms count as bonded within 1.22 times the sum of their covalent radii plus 0.1 Å, and hollows of different stacking aren't told apart.", "search": "The learned potential PET-MAD began 32 scans, and refined the lowest, which it also tried at 24 other places. Another learned potential climbed from 32 copies of the lowest tops. DFT tried 2 of the lowest paths, and a lower one may exist. Moves between sites and conformers are taken to be faster than the step. One calculator jumped between all these structures, which is the likely cause of any warning on its trajectory's energy.", "known_errors": ["Against 15 barriers of small molecules on Ru, Rh, Ir and NiAl, derived from measurements (three are those of functionals that match molecular beams, one of them RPBE), the mean absolute error was 0.41 eV (46% of the mean size) in rev-vdW-DF2, 0.50 (55%) in r²SCAN+rVV10, 0.35 (39%) in optB88-vdW and 0.16 (18%) in RPBE. On average rev-vdW-DF2 put the 7 from the gas 0.56 eV (77%) too low, the 5 splittings on the surface 0.29 eV (31%) too low and the 3 recombinations 0.28 eV (22%) too high. In rev-vdW-DF2, 29 differences between them of over 0.2 eV (0.87 on average) were 58% off, and 86% had the right sign. So rev-vdW-DF2 missed our pass mark (0.2 eV and 25%, with differences under 50% off and 85% right in sign). RPBE met it. Trends between faces are barely tested. No measured case had a halogen, a precursor or a large ligand, or was on Mo or a silicide.", "In all 26 whole reactions that were checked against tabulated enthalpies (of metal halides, carbonyls and RuO₄), all four methods put the way from the gaseous precursor to the film too far uphill, by a mean 1.6 to 1.9 eV a molecule (47% to 57% of the mean size). Their spread doesn't show this error, and how it's shared among the steps is unknown.", "A random 162 steps were searched again on PET-MAD alone, about three times as hard and from another seed. In rev-vdW-DF2 its top was over 0.1 eV lower (about 14% of a typical barrier) in 24, and that much higher in 11. Only 10 of the lower ones were converged saddles that lead to the products, and those were at most 0.5 eV lower.", "As a test of the program alone, VASP made r²SCAN+rVV10 single points on the same structures for 1099 steps of smaller fragments without spin. Its barriers differed from our DFT code's by a mean 0.004 eV (0.6% of their mean size), and by at most 0.03."], "outcome": "The top is a saddle that was converged on DFT's forces, with a negative curvature along its mode. DFT relaxations from its two sides gave the structures before and after it. Those could stop at 0.05 eV/Å, so either may be a shelf and no true minimum. The saddle's mode hardly changes the reacting Ir–C distance, so it's mainly another motion, such as a turn, a slide or an approach to the slab.", "top_above_the_reactants_eV": {"optB88-vdW": 1.03, "RPBE": 1.25}, "top_above_the_free_molecule_eV": {"r²SCAN+rVV10": -0.48, "optB88-vdW": -0.26, "RPBE": 1.75, "signs": "differ, but only by RPBE's"}, "reaction_energy_eV": {"rev-vdW-DF2": -2.9, "r²SCAN+rVV10": -3.17, "optB88-vdW": -2.79, "RPBE": -2.21, "range": "0.96 eV, 35% of their mean size (0.38 eV without RPBE)", "signs": "agree"}, "rates": {"about": "By transition-state theory, at kT/h over the highest in free energy of the top and the two sides, with no tunnelling, diffusion or count of equivalent paths. Where two fragments meet, a constant is per site, and is to be multiplied by both coverages. The adsorbate's atoms vibrate harmonically on a rigid slab, with imaginary modes and those under 50 cm⁻¹ raised to that, which understates the entropy of what is loosely bound.", "°C": [200, 300, 400], "forward": {"rev-vdW-DF2_zero_point_change_to_the_top_eV": -0.03, "rev-vdW-DF2_prefactor_over_the_top_at_300_°C_per_s": "4.4e+13", "log10_rate_constant_per_s": {"rev-vdW-DF2": [2.4, 4.4, 5.9], "r²SCAN+rVV10": [2.3, 4.4, 5.8], "optB88-vdW": [3.0, 4.9, 6.2], "RPBE": [0.5, 2.9, 4.5], "range": [2.5, 2.0, 1.7], "range_without_RPBE": [0.7, 0.5, 0.4]}}, "backward": {"rev-vdW-DF2_zero_point_change_to_the_top_eV": -0.1, "rev-vdW-DF2_prefactor_over_the_top_at_300_°C_per_s": "7.2e+13", "log10_rate_constant_per_s": {"rev-vdW-DF2": [-27.5, -20.2, -15.1], "r²SCAN+rVV10": [-30.5, -22.7, -17.2], "optB88-vdW": [-25.8, -18.8, -13.9], "RPBE": [-22.0, -15.7, -11.3], "range": [8.5, 7.0, 5.9], "range_without_RPBE": [4.7, 3.9, 3.3]}}, "from_the_gas": {"about": "Of an ideal gas that is trapped at every collision, and then either leaves or takes this step, on 15 sites a nm².", "collisions_per_site_and_s_at_10_Pa": [4200.0, 3800.0, 3500.0], "log10_chance_per_collision": {"rev-vdW-DF2": [-2.5, -2.8, -2.9], "r²SCAN+rVV10": [0.0, -0.2, -0.5], "optB88-vdW": [-1.3, -1.7, -2.0], "RPBE": [-22.7, -19.4, -17.1], "range": [22.7, 19.2, 16.6], "range_without_RPBE": [2.5, 2.6, 2.4]}}}, "in_rev-vdW-DF2": {"apart": {"Ir(cod)(Cp)*": "C to 1 Ir", "Ir(cod)*": "Ir to 3 Ir", "(Cp)*": "C to 1 Ir (×5)"}, "along_the_path": {"before": {"eV_against_the_top_on_the_structures_mesh": -1.06, "parting_Ir1–C28_Å": 2.23, "bonded": "C to 1 Ir"}, "top": {"eV_against_the_top_on_the_structures_mesh": 0.0, "parting_Ir1–C28_Å": 2.24, "bonded": "C to 1 Ir (×2)"}, "after": {"eV_against_the_top_on_the_structures_mesh": -3.61, "parting_Ir1–C28_Å": 3.06, "bonded": "Ir to 3 Ir; C to 1 Ir (×5)"}}, "at_the_top": {"bonds_to_the_slab_Å": {"C26–Ir(s)": [2.17], "C28–Ir(s)": [2.36]}, "own_bonds_Å": {"Ir1–C2": 2.1, "Ir1–C4": 2.11, "C2–C4": 1.44, "C4–C6": 1.52, "C6–C9": 1.54, "Ir1–C12": 2.11, "C9–C12": 1.51, "Ir1–C14": 2.12, "C12–C14": 1.44, "C14–C16": 1.52, "C2–C19": 1.51, "C16–C19": 1.54, "C22–C24": 1.4, "Ir1–C26": 2.3, "C24–C26": 1.46, "C26–H27": 1.14, "Ir1–C28": 2.24, "C26–C28": 1.49, "C22–C30": 1.41, "C28–C30": 1.42}, "bader_charge_e": 0.4, "bader_charges_e": {"Ir1": 0.46, "C2": -0.06, "C4": -0.09, "C6": 0.05, "C9": 0.06, "C12": -0.08, "C14": -0.07, "C16": 0.04, "C19": 0.04, "C22": -0.02, "C24": -0.04, "C26": -0.21, "C28": -0.26, "C30": -0.03}, "work_function_eV": {"clean": 5.75, "with_it": 4.11}, "d_band_centre_of_the_bonded_atoms_when_clean_eV": -2.13, "largest_move_of_a_slab_atom_Å": 0.07, "wavenumbers_cm-1": "68i 22 26 35 50 54 63 80 124 163 170 181 185 248 252 318 349 392 403 448 485 492 522 572 576 640 671 675 686 742 773 787 792 800 814 815 827 862 883 893 897 908 925 955 968 984 991 1000 1004 1047 1054 1070 1079 1140 1151 1168 1173 1190 1212 1219 1251 1272 1283 1299 1308 1314 1340 1349 1379 1387 1410 1421 1427 1432 1434 1461 2571 2709 2838 2912 2918 2929 2960 2961 2965 2972 2982 2991 2994 3007 3119 3128 3140", "structure_Å": "Ir1 0.00 0.00 3.79; C2 -1.52 1.42 4.07; H3 -2.44 1.09 3.57; C4 -1.18 0.81 5.33; H5 -1.86 0.02 5.68; C6 -0.42 1.55 6.43; H7 -0.84 1.28 7.41; H8 -0.57 2.64 6.32; C9 1.07 1.19 6.37; H10 1.69 1.99 6.82; H11 1.25 0.29 6.98; C12 1.51 0.89 4.96; H13 2.42 0.28 4.89; C14 1.23 1.72 3.82; H15 1.93 1.65 2.97; C16 0.45 3.02 3.87; H17 0.82 3.69 3.08; H18 0.64 3.54 4.83; C19 -1.07 2.80 3.66; H20 -1.30 2.92 2.58; H21 -1.66 3.57 4.18; C22 0.02 -3.31 3.44; H23 0.05 -4.25 4.00; C24 1.13 -2.63 2.95; H25 2.18 -2.89 3.10; C26 0.69 -1.48 2.17; H27 1.26 -0.49 2.22; C28 -0.80 -1.48 2.30; H29 -1.48 -0.63 2.01; C30 -1.15 -2.60 3.10; H31 -2.18 -2.88 3.35; Ir(s) 1.24 -1.54 0.07; Ir(s) -1.51 -1.55 0.05"}}, "notes": ["Ir(cod)(Cp)* is taken as it lands from the gas, with no full bond from its Ir to the slab. A form with one may be much lower, and may be the one in which it lands on another face.", "Whatever has over nine atoms other than H is in a wider cell than the rest. Each energy is taken against its own cell's clean slab.", "In RPBE the reactant lies above the free molecule at this structure, so that method's rates here mean little."], "run_times": ["a search for a fragment's poses with the learned potential PET-MAD (181 atoms): 1,373 s on 16 vCPUs (AMD EPYC).", "a search for a step's saddles with the learned potential PET-MAD (181 atoms): 4,639 s on 16 vCPUs (AMD EPYC).", "rev-vdW-DF2 search for a saddle and its ends in our DFT code, with the learned potential PET-MAD choosing the steps, 2 runs (181 atoms): 2,776 to 5,943 s each on 16 vCPUs (AMD EPYC).", "rev-vdW-DF2 relaxation of a slab in our DFT code (150 atoms): 177 s on 16 vCPUs (AMD EPYC).", "a run of our DFT code that needed more memory, 2 runs (150 to 181 atoms): 257 to 817 s each on 16 vCPUs (AMD EPYC).", "rev-vdW-DF2 single point on a slab in our DFT code, with a search for lower electronic states, 2 runs (150 to 181 atoms): 979 to 1,169 s each on 32 vCPUs (AMD EPYC, Intel Xeon).", "r²SCAN+rVV10 single point on a slab in our DFT code, with a search for lower electronic states, 2 runs (150 to 181 atoms): 796 to 947 s each on 16 vCPUs (AMD EPYC).", "optB88-vdW single point on a slab in our DFT code, with a search for lower electronic states, 2 runs (150 to 181 atoms): 234 to 400 s each on 16 vCPUs (AMD EPYC).", "RPBE single point on a slab in our DFT code, with a search for lower electronic states, 2 runs (150 to 181 atoms): 158 to 298 s each on 16 vCPUs (AMD EPYC).", "rev-vdW-DF2 single point on a slab in our DFT code, with a search for lower electronic states (150 atoms): 92 s on 16 vCPUs (AMD EPYC).", "searches for saddles and their ends with a learned potential, and not DFT (181 atoms): 51 s on one shared H100.", "rev-vdW-DF2 force constants of an adsorbate by finite differences in our DFT code, 6 runs (181 atoms): 2,659 to 3,344 s each on 16 vCPUs (AMD EPYC)."]}